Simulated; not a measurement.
{"series": "Capture at the levels of C_O–F_O in α-Al₂O₃", "what_changes": "the charge", "about": "These values are gathered from the members' own records, and the series may have further members that aren't given here. A pair of members is compared in the methods that have both. The methods disagree on it if two put it in opposite orders, each by more than any stated margin, and it's otherwise too close to tell if one is within that margin. Signs are counted likewise. A percentage is null where the mean size is within the margin. Agreement between methods doesn't show that they're right.", "quantities": [{"quantity": "the level above the valence band, in eV", "methods_and_checks": ["DFT, in supercells of 120 to 224 sites, with the screened hybrid HSE06, r²SCAN with 1/ε∞ of exact exchange (DD-r²SCAN), the middle-range hybrid HISS and plain r²SCAN. Each has its own band edges and its own curves, along the line between the two charges' minima. A small v is a vacancy. HSE06's levels passed their lab check, missing 55 measured ones, mostly in Si, Ge and GaN, by 0.13 eV on average (10% of the gap), while HISS's and r²SCAN's failed it. HSE06's differences within a host missed by 0.14 eV, nearly their own mean size, its only three in oxides were about 0.4 eV too shallow, and no gate oxide or silicon nitride was checked."], "members": [{"member": "(+3/+2)", "note": "Its own record has further notes. In C_O–F_O(+3), C has left its site.", "HSE06": 2.55, "DD-r²SCAN": 3.42, "HISS": 3.12, "r²SCAN": 1.55}, {"member": "(+2/+1)", "note": "Its own record has further notes.", "HSE06": 2.59, "DD-r²SCAN": 3.48, "HISS": 3.13, "r²SCAN": 1.65}, {"member": "(+1/0)", "note": "Its own record has further notes.", "HSE06": 3.07, "DD-r²SCAN": 4.2, "HISS": 3.74, "r²SCAN": 2.33}, {"member": "(-2/-3)", "note": "-2 is never the stable charge if another defect of the same atoms counts at -1. Its own record has further notes. In C_O–F_O(-3), F has left its site.", "HSE06": 7.05, "DD-r²SCAN": 8.32, "HISS": 7.84, "r²SCAN": 6.37}], "agreement": {"margin": 0.03, "all methods": {"on_each_member's_sign": {"agree": 4, "disagree": 0}, "on_each_pair's_order": {"agree": 5, "disagree": 0}}, "DD-r²SCAN against HSE06": {"on_each_member's_sign": {"agree": 4, "disagree": 0}, "on_each_pair's_order": {"agree": 6, "disagree": 0}, "mean_difference": 1.04, "mean_absolute_difference_as_percent_of_the_mean_size": 27.3, "mean_absolute_difference_in_changes_between_members_as_percent_of_their_mean_size": 10.3}, "HISS against HSE06": {"on_each_member's_sign": {"agree": 4, "disagree": 0}, "on_each_pair's_order": {"agree": 5, "disagree": 0}, "mean_difference": 0.643, "mean_absolute_difference_as_percent_of_the_mean_size": 16.8, "mean_absolute_difference_in_changes_between_members_as_percent_of_their_mean_size": 6.1}, "r²SCAN against HSE06": {"on_each_member's_sign": {"agree": 4, "disagree": 0}, "on_each_pair's_order": {"agree": 6, "disagree": 0}, "mean_difference": -0.84, "mean_absolute_difference_as_percent_of_the_mean_size": 22.0, "mean_absolute_difference_in_changes_between_members_as_percent_of_their_mean_size": 8.3}}}, {"quantity": "the mean of the two charges' relaxation energies, in eV", "methods_and_checks": ["DFT, in supercells of 120 to 224 sites, with the screened hybrid HSE06, r²SCAN with 1/ε∞ of exact exchange (DD-r²SCAN), the middle-range hybrid HISS and plain r²SCAN. Each has its own band edges and its own curves, along the line between the two charges' minima. A small v is a vacancy. These missed their lab check: 20 in HSE06, mostly in GaN, were too large by 0.17 eV on average (53% of their mean), as an offset and not a factor, though changes within a host were good to 28%."], "members": [{"member": "(+3/+2)", "note": "Its own record has further notes. In C_O–F_O(+3), C has left its site.", "HSE06": 3.33, "DD-r²SCAN": 3.56, "HISS": 3.61, "r²SCAN": 3.13}, {"member": "(+2/+1)", "note": "Its own record has further notes.", "HSE06": 3.49, "DD-r²SCAN": 3.72, "HISS": 3.83, "r²SCAN": 3.22}, {"member": "(+1/0)", "note": "Its own record has further notes.", "HSE06": 1.43, "DD-r²SCAN": 1.54, "HISS": 1.55, "r²SCAN": 1.38}, {"member": "(-2/-3)", "note": "-2 is never the stable charge if another defect of the same atoms counts at -1. Its own record has further notes. In C_O–F_O(-3), F has left its site.", "HSE06": 1.96, "DD-r²SCAN": 2.12, "HISS": 2.16, "r²SCAN": 1.9}], "agreement": {"margin": 0.03, "all methods": {"on_each_member's_sign": {"agree": 4, "disagree": 0}, "on_each_pair's_order": {"agree": 6, "disagree": 0}}, "DD-r²SCAN against HSE06": {"on_each_member's_sign": {"agree": 4, "disagree": 0}, "on_each_pair's_order": {"agree": 6, "disagree": 0}, "mean_difference": 0.183, "mean_absolute_difference_as_percent_of_the_mean_size": 7.1, "mean_absolute_difference_in_changes_between_members_as_percent_of_their_mean_size": 5.7}, "HISS against HSE06": {"on_each_member's_sign": {"agree": 4, "disagree": 0}, "on_each_pair's_order": {"agree": 6, "disagree": 0}, "mean_difference": 0.235, "mean_absolute_difference_as_percent_of_the_mean_size": 9.2, "mean_absolute_difference_in_changes_between_members_as_percent_of_their_mean_size": 9.8}, "r²SCAN against HSE06": {"on_each_member's_sign": {"agree": 4, "disagree": 0}, "on_each_pair's_order": {"agree": 6, "disagree": 0}, "mean_difference": -0.145, "mean_absolute_difference_as_percent_of_the_mean_size": 5.7, "mean_absolute_difference_in_changes_between_members_as_percent_of_their_mean_size": 10.6}}}, {"quantity": "the classical barrier to capturing an electron, in eV, where the level is in the gap and the curves give one under 2.5", "methods_and_checks": ["DFT, in supercells of 120 to 224 sites, with the screened hybrid HSE06, r²SCAN with 1/ε∞ of exact exchange (DD-r²SCAN), the middle-range hybrid HISS and plain r²SCAN. Each has its own band edges and its own curves, along the line between the two charges' minima. A small v is a vacancy. These missed their lab check: half of 16 in HSE06 were 0.12 to 2.3 eV where the measured activation energy is under 0.09, so a high one doesn't show that the real capture is slow."], "members": [{"member": "(+3/+2)", "note": "Its own record has further notes. In C_O–F_O(+3), C has left its site. HSE06's is 0.1 to 0.3, by where the extension begins. r²SCAN's rests on an extended curve. In HSE06 the range of the electron's barrier includes an extension from a point at which two orbitals seem to mix, which tends to be too high."}, {"member": "(+2/+1)", "note": "Its own record has further notes. HSE06's and r²SCAN's rest on an extended curve.", "HSE06": 0.01, "r²SCAN": 0.06}, {"member": "(+1/0)", "note": "Its own record has further notes."}, {"member": "(-2/-3)", "note": "-2 is never the stable charge if another defect of the same atoms counts at -1. Its own record has further notes. In C_O–F_O(-3), F has left its site.", "DD-r²SCAN": 0.01, "HISS": 0.05}]}, {"quantity": "the classical barrier to capturing a hole, in eV, where the level is in the gap and the curves give one under 2.5", "methods_and_checks": ["DFT, in supercells of 120 to 224 sites, with the screened hybrid HSE06, r²SCAN with 1/ε∞ of exact exchange (DD-r²SCAN), the middle-range hybrid HISS and plain r²SCAN. Each has its own band edges and its own curves, along the line between the two charges' minima. A small v is a vacancy. These missed their lab check: half of 16 in HSE06 were 0.12 to 2.3 eV where the measured activation energy is under 0.09, so a high one doesn't show that the real capture is slow."], "members": [{"member": "(+3/+2)", "note": "Its own record has further notes. In C_O–F_O(+3), C has left its site.", "HSE06": 0.01, "r²SCAN": 0.07}, {"member": "(+2/+1)", "note": "Its own record has further notes.", "r²SCAN": 0.0}, {"member": "(+1/0)", "note": "Its own record has further notes. DD-r²SCAN's rests on an extended curve."}, {"member": "(-2/-3)", "note": "-2 is never the stable charge if another defect of the same atoms counts at -1. Its own record has further notes. In C_O–F_O(-3), F has left its site. HSE06's is over 2.5."}]}]}